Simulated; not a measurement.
{"formula": "Nb14MoGa", "space_group": "P4/mmm", "property": "electric field gradients and quadrupole couplings", "method": {"name": "r²SCAN", "program": "dft", "known_error": "In our tests on 74 crystals, 83 quadrupole couplings of various elements lay typically 10% from the measured ones, and within 25% four times in five, though small ones can be far off."}, "notes": ["The gradients are for atoms at rest. Vzz is the tensor's principal value of largest size. A coupling is the size of eQVzz/h, for the isotope's tabulated quadrupole moment Q (Stone, IAEA, INDC(NDS)-0833, 2021). A site's number counts its element's sites in the structure's order."], "caution": "Some of these results are doubtful; see the notes after them.", "values": {"sites": {"Nb1": {"Vzz_1e21_V_per_m2": null}, "Nb2": {"Vzz_1e21_V_per_m2": 7.23, "asymmetry": 0.0, "isotope": "93Nb", "quadrupole_coupling_size_MHz": 56.0, "highest_NQR_line_MHz": 9.33}, "Nb3": {"Vzz_1e21_V_per_m2": 8.55, "asymmetry": 0.06, "isotope": "93Nb", "quadrupole_coupling_size_MHz": 66.1, "highest_NQR_line_MHz": 11.0}, "Nb4": {"Vzz_1e21_V_per_m2": null}, "Nb5": {"Vzz_1e21_V_per_m2": 3.19, "asymmetry": 0.67, "isotope": "93Nb", "quadrupole_coupling_size_MHz": 24.7, "highest_NQR_line_MHz": 3.96}, "Mo": {"Vzz_1e21_V_per_m2": 1.46, "asymmetry": 0.0, "isotope": "95Mo", "quadrupole_coupling_size_MHz": 0.775, "highest_NQR_line_MHz": 0.233}, "Ga": {"Vzz_1e21_V_per_m2": 0.0}}}, "structure": {"cell": {"a": 6.559, "c": 6.581}, "sites": [["Nb", "1a", 0, 0, 0], ["Nb", "1c", 0.5, 0.5, 0], ["Nb", "2e", 0, 0.5, 0.5], ["Nb", "2f", 0, 0.5, 0], ["Nb", "8r", 0.2461, 0.2461, 0.2521], ["Mo", "1b", 0, 0, 0.5], ["Ga", "1d", 0.5, 0.5, 0.5]], "relaxed_in": "r²SCAN", "starting_structure": "a calculated one from the Alexandria database"}, "ground_state": {"method": "r²SCAN", "program": "dft", "energy_above_hull_meV_per_atom": 39, "magnetic_order": "none"}, "notes_on_the_results": {"notes": ["In 10²¹ V/m², Vzz comes out as −1.23 (asymmetry 0.00) at Nb1 and +0.98 (asymmetry 0.19) at Nb4. That isn't given as a value, since it changes much with the k-points.", "At Ga, Vzz is under 0.005 in size, and is counted as zero.", "At Nb2, Nb3, Nb5 and Mo, a coarser mesh of k-points may change the gradient by up to a quarter, or by 0.04 × 10²¹ V/m² where it is small."]}, "run_times": {"this_property": ["r²SCAN single point with electric field gradients (16 atoms, 686 k-points): 14 s on 16 vCPUs (Intel Xeon).", "r²SCAN single point with electric field gradients (16 atoms, 320 k-points): 28 s on 4 vCPUs (AMD EPYC).", "Together these used 5.6 vCPU-minutes."]}}